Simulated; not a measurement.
{"defect": "a dangling bond on C, backed by three Si", "passivant": "H", "place": "0.8 Å into the 4H-SiC from interface 1, 4H-SiC(11-20) under nitrided SiO₂", "stack": "nitrided SiO₂ on 4H-SiC(11-20)", "series": ["H on the dangling bonds in a stack of nitrided SiO₂ on 4H-SiC(11-20)"], "model": "The clean cell has 251 atoms and is 10.7 × 10.1 Å in the plane. It repeats 15 Å of 4H-SiC and 12 Å of amorphous SiO₂, with no vacuum. In the plane the 4H-SiC has r²SCAN's lattice constant (a = 3.078 Å). The film is one small, fully bonded network of about 2.3 g/cm³, which stands in for the glass. Each face has seven Si–O and one C–Si bonds to the film, with six threefold N atoms in place of C. The cell is one of 48 networks that were annealed by switching bonds under a model of springs, with four H atoms on chosen sorts of site. The learned potential PET-MAD relaxed the lowest, and r²SCAN chose among eight for a low energy, a clean gap, a small field in the channel and a usual density. The cell was aged until 47 anneals and pushes with PET-MAD proposed nothing that r²SCAN put 0.01 eV lower. r²SCAN then relaxed its atoms and its period. A real interface has many local structures, and this is only one.", "method": "Plane-wave PAW DFT in our DFT code, with waves that fade out about a cutoff of 510 eV and end at 561, the one k-point (¼, ¼, ¼) and 0.01 eV of Gaussian smearing. The meta-GGA r²SCAN and the screened hybrid HSE06 each relaxed all the atoms, at a fixed lattice. The learned potential PET-MAD, which knows no charge, relaxed 12 starts of the bare defect and 13 with the passivant, and proposed their forms. Rough neutral single points, and then the relaxed states' orbitals, suggested which charges could be stable with the Fermi level between about -1.6 and 4.7 eV on HSE06's scale below. No charge past ±4 was tried, nor past ±2 in a cell that differs from the clean one only by an O atom or an added H. r²SCAN relaxed the likeliest forms, and any that were built by rule, with the charge +1, 0 or −1 when bare and +2 or 0 with the passivant. In each charge that the passivated one held, it also relaxed any new form among the lowest two that another learned potential found from those forms and 32 or more distortions. HSE06 relaxed the lowest of them, and further starts. Each charge's lowest state was then solved again with a free spin and a search for lower electronic states. A charge counts only if it stays at the defect, and its periodic images are removed by this study's own solution of Komsa and Pasquarello's model for layered dielectrics. The single points are only of the charges that HSE06 holds. So small a cell can't show a shallow level. A layer's band edges are calculated apart, in the same functional on a k-mesh, and lined up by the potential at its inner atoms. They are the bulk material's, and lack a thin layer's confinement, though a monolayer's are those of the lone sheet. A crystal's have r²SCAN's shift from spin–orbit coupling, which nothing else has, and a glass's lie in the tails of its bands. No energy has vibrations or temperature.", "known_errors": "Against 10 measured activation energies of H₂'s reaction with dangling bonds and of the H's loss, with zero-point terms, HSE06 was 0.35 eV off on average (16% of their size). That missed our marks, but beat predicting no change between like cases. The others' mean misses were: HISS 0.36 eV (17%), r²SCAN 0.39 eV (18%). At the Si and Ge of a channel, its barriers counted from H₂ in the gas were on average 0.33 eV too low (21%), and its energies to free an H atom 0.48 eV too high (18%). Some of the measured barriers count from H₂ dissolved in the oxide, which could move that first error by 0.1 eV (6%) either way. Those are all in Si, SiGe, SiC or SiO₂, and no other material's, passivant's or step's energy was checked. r²SCAN's anharmonic X–H stretches were on average 2.6% from 12 measured ones, some of them on free surfaces. That failed our check, as it did no better between like cases than predicting no change. Against 10 measured levels of dangling bonds at Si and SiC under SiO₂, HSE06 was 0.58 eV off on average (28% of the gap). That failed our check, as it did no better between like cases than predicting no change. On Si its +1/0 levels were on average 0.31 eV too low (28%), and its 0/−1 levels 0.13 eV too high (12%). On SiC those of a C adatom over a second-layer C, which may not be the measured centre, were 2.01 eV too high (62%). On the hollow site, which was tried afterwards, its +1/0 level was 0.43 eV too low (13%), and its 0/−1 level 0.92 eV too high (28%). Against 46 measured levels of main-group defects in bulk crystals, placed in the middle of such stacks' channels, HSE06 gave a value for 43, and was 0.13 eV off on average (7% of the gap). That missed our marks, but beat predicting no change between like cases. Against 24 measured levels of transition metals placed likewise, HSE06 was 0.18 eV off on average (13% of the gap). That passed our check. Against 9 measured levels in insulators, which are less surely assigned, HSE06 gave a value for 7, and was 0.54 eV off on average (8% of the insulator's calculated gap), mostly too low. That missed our marks, but beat predicting no change between like cases. Against 36 measured valence offsets at insulators, HSE06 was 0.73 eV off on average (36% of their size), mostly too low. That missed our marks, but beat predicting no change between like cases. HSE06's isotropic hyperfine couplings were a median of 22% from 9 measured ones. That missed our marks, but beat predicting no change between like cases. A 4×4 k-mesh moved r²SCAN's formation energies of seven defects by up to 0.03 eV (about 1%) in a stack on Si that is 12 Å wide, and a Si vacancy's by 0.18 eV (about 5%) in one of 11 Å. The search for forms had one round unless the method says two, and it can miss a lower one, above all in a glass. After one round, a harder search put some charge over 0.1 eV lower in r²SCAN in 18 of 70 random defects, by 0.55 eV on average (19% of those formation energies) and up to 1.3. After two, a third round did so in 8 of 50 others, by 0.47 eV on average (23% of those formation energies) and up to 1.0. A state with fewer than two unpaired electrons had our DFT code's light search for lower electronic states, and its standard one lowered none of 180 such states. In 139 defects, VASP's r²SCAN levels on the same structures differed by 0.02 eV on average (0.8% of the first layer's HSE06 gap). In 73 cases drawn at random, a wider search from another seed found a passivated form over 0.1 eV lower in r²SCAN for 21, by up to 3.44 eV (74% of its binding energy). In 69 cases, VASP's r²SCAN binding energy on the same structures differed by 0.03 eV on average (0.5%).", "notes": ["The passivated site is the clean stack's own, which was built round this H.", "In each charge the search preferred forms in which the passivant stays as a cap on that atom. One with other bonds can be lower.", "The lone interstitial: In HSE06's charge +1 it brings the new bond C82–H252. In HSE06's charge −1 it brings the new bonds Si69–H252, Si83–H252, Si95–H252 and Si101–H252.", "Bare: At a level outside the gap of 4H-SiC, one of the two charges would in time give its carrier to those bands. It stays at the defect here, since this thin cell's gap is wider or its own atoms hold it.", "With the passivant: Other charges were tried only in r²SCAN, which gave none that HSE06 took up. This cell can't show a shallow level."], "conventions": "Edges, levels and orbitals count from each functional's own valence edge of 4H-SiC, where that layer comes nearest to the bare defect, though a lone interstitial inside that layer counts from the edge at its own place. A built-in field makes that edge vary with depth, which moves any energy that changes the charge. A binding energy is what it takes to remove the passivant, and a reaction energy is negative where passivation gives energy off. An energy at an edge or at mid-gap has the Fermi level there in 4H-SiC, and each defect in its lowest held charge. Atoms keep their numbers in the clean stack, added ones follow those, and z runs across the layers. Each near atom is at its periodic image nearest the defect, so a bond may cross the cell's edge. An IAO charge is an atom's charge in our DFT code's intrinsic atomic orbitals.", "band_edges_eV": {"HSE06": {"4H-SiC": {"valence": 0.0, "conduction": 3.13}, "amorphous SiO₂": {"valence": -2.53, "conduction": 4.94}}, "HISS": {"4H-SiC": {"valence": 0.0, "conduction": 3.67}, "amorphous SiO₂": {"valence": -2.92, "conduction": 5.62}}, "TASK": {"4H-SiC": {"valence": 0.0, "conduction": 2.96}, "amorphous SiO₂": {"valence": -2.37, "conduction": 6.13}}, "r²SCAN": {"4H-SiC": {"valence": 0.0, "conduction": 2.6}, "amorphous SiO₂": {"valence": -2.12, "conduction": 4.24}}, "G₀W₀ from HSE06, in the bulk crystal, on HSE06's scale, with no like correction to the defect's levels": {"known_error": "G₀W₀'s edges aren't shown to be better than the hybrids'. It has no vertex terms or vibrations, its gap of Si is 1.41 eV, or 26% over the 1.12 measured at room temperature, and a start from r²SCAN made seven crystals' gaps 6 to 15% narrower.", "4H-SiC": {"valence": -0.68, "conduction": 3.01}}}, "binding_energy_eV": {"against a free H atom": {"with both in charge 0": {"HSE06": 4.5, "HISS": 4.51, "r²SCAN": 4.45}, "at the valence edge": {"HSE06": 4.5, "HISS": 4.51, "r²SCAN": 4.45}, "at mid-gap": {"HSE06": 4.5, "HISS": 4.51, "r²SCAN": 4.37}, "at the conduction edge": {"HSE06": 2.98, "HISS": 2.89, "r²SCAN": 3.07}}, "against interstitial H, as found at one place 6.8 Å into the 4H-SiC": {"at the valence edge, where HSE06 gives that the charge +1": {"HSE06": 2.85, "r²SCAN": 3.17}, "at mid-gap, where HSE06 gives that the charge +1": {"HSE06": 4.42, "r²SCAN": 4.39}, "at the conduction edge, where HSE06 gives that the charge −1": {"HSE06": 1.8, "r²SCAN": 1.96}}}, "reaction_energy_at_mid-gap_eV": {"exchanging atoms with H₂ molecules": {"HSE06": -2.23, "HISS": -2.25, "r²SCAN": -2.04}}, "effect on the gap of 4H-SiC": {"bare, it has a deep level in the gap; with the passivant, it is neutral across the gap": ["HSE06", "HISS", "r²SCAN"]}, "lowest_held_charges_as_the_Fermi_level_rises_through_that_gap": {"bare": {"HSE06": ["0", "−1"], "HISS": ["0", "−1"], "TASK": ["0", "−1"], "r²SCAN": ["0", "−1"]}, "passivated": {"HSE06": ["0"], "HISS": ["0"], "r²SCAN": ["0"]}}, "charge_transition_levels_eV": {"bare": {"+1/0": {"HSE06": -0.4, "HISS": -0.36, "TASK": -0.56}, "0/−1": {"HSE06": 1.62, "HISS": 2.06, "TASK": 1.2, "r²SCAN": 1.22}}, "passivated": "No deep level was found."}, "agreement_of_the_functionals": {"spread_of_the_binding_energy_at_mid-gap": "0.14 eV, or 3% of HSE06's binding energy", "all_give_the_reaction_with_the_elements_one_sign": true, "all_give_one_effect_on_the_gap": true}, "bare_at_mid-gap_in_HSE06": [{"charge": "0", "net_spin_moment_mu_B": 1, "atoms": [{"atom": "C154", "bonds_angstrom": {"Si135": 1.838, "Si155": 1.842, "Si153": 1.844}, "bond_angles_degrees": [109.5, 113.0, 121.0], "iao_charge": -0.87, "iao_charge_in_the_clean_stack": -1.05}], "largest_move_of_a_host_atom_angstrom": {"within 5 Å": 0.15, "beyond": 0.01}, "hirshfeld_spins": {"C154": 0.61}, "hyperfine_couplings_MHz": [{"atom": "C154", "isotope": "C-13", "isotropic": 98.2, "principal_values": [32.7, 33.0, 228.9]}, {"atom": "Si155", "isotope": "Si-29", "isotropic": 37.9, "principal_values": [34.6, 38.3, 40.8]}, {"atom": "Si153", "isotope": "Si-29", "isotropic": 37.2, "principal_values": [34.7, 37.5, 39.5]}, {"atom": "Si135", "isotope": "Si-29", "isotropic": 33.3, "principal_values": [32.2, 32.8, 34.7]}], "localised_orbitals": [{"eV": 2.07, "spin": "down", "filling": 0.0, "share_on_the_near_atoms": 0.89, "largest_shares": {"C154": 0.58}}], "included_correction_for_periodic_images_eV": 0.0}], "passivated_in_HSE06": [{"charge": "0", "net_spin_moment_mu_B": 0, "atoms": [{"atom": "C154", "bonds_angstrom": {"H161": 1.097, "Si153": 1.866, "Si155": 1.866, "Si135": 1.866}, "bond_angles_degrees": [105.7, 107.7, 108.0, 109.3, 109.6, 116.2], "iao_charge": -1.05, "iao_charge_in_the_clean_stack": -1.05}, {"atom": "H161", "bonds_angstrom": {"C154": 1.097}, "iao_charge": 0.21, "iao_charge_in_the_clean_stack": 0.21}], "distances_across_the_defect_angstrom": {"C154–H161": 1.1}, "largest_move_of_a_host_atom_angstrom": {"within 5 Å": 0.0, "beyond": 0.0}, "included_correction_for_periodic_images_eV": 0.0, "near_atoms_angstrom": {"C154": [0.25, -0.18, -0.45], "H161": [-0.25, 0.18, 0.45], "Si135": [-0.69, 0.47, -1.93], "Si153": [0.19, -2.04, -0.45], "Si155": [1.95, 0.59, -0.56], "O222": [0.77, -2.54, 0.98], "O215": [-0.25, 2.74, 1.07], "O198": [2.94, 0.26, 0.66], "N156": [1.82, 2.35, -0.68], "C134": [-2.44, -0.19, -1.85], "C136": [-0.73, 2.36, -1.89], "Si149": [0.25, 3.09, -0.46], "N146": [-1.38, -2.76, -0.7], "O230": [-2.96, 0.05, 1.16], "O195": [1.72, -0.74, 2.69], "C122": [0.22, -0.17, -3.47], "C132": [1.16, -2.69, -1.91], "C142": [2.9, -0.17, -1.98], "O247": [-1.46, -0.45, 3.35]}}], "hydrogen's_vibrations_in_r²SCAN": {"charge": "0", "stretches_with_only_that_bond's_atoms_moving_per_cm": [{"bond": "C154–H161", "length_angstrom": 1.099, "with_H": {"harmonic": 3021, "anharmonic_fundamental": 2904}, "with_D": {"harmonic": 2218, "anharmonic_fundamental": 2155}}], "harmonic_modes_of_its_H_with_all_other_atoms_held_per_cm": [901, 940, 2913], "their_zero_point_energy_eV": {"H": 0.295, "D": 0.208}}, "charges_tried_and_not_held_with_the_passivant": {"r²SCAN": {"+2": "a hole lay in the stack's own filled states, wholly or in part"}}, "run_times": ["r²SCAN relaxation in our DFT code, 31 runs (250 to 252 atoms): 35 to 207 s each on 16 vCPUs (AMD EPYC, Intel Xeon).", "search of the defect's forms with the learned potential PET-MAD, 4 runs (250 to 252 atoms): 240 to 793 s each on 16 vCPUs (AMD EPYC, Intel Xeon).", "r²SCAN single point with a search for lower states in our DFT code, 8 runs (250 to 252 atoms): 76 to 438 s each on 16 vCPUs (AMD EPYC, Intel Xeon).", "r²SCAN rough single points on the proposed forms in our DFT code, 10 runs (250 to 252 atoms): 41 to 96 s each on 16 vCPUs (AMD EPYC, Intel Xeon).", "HSE06 relaxation in our DFT code (251 atoms): 246 s on 16 vCPUs (AMD EPYC).", "HSE06 single point with a search for lower states in our DFT code, 7 runs (250 to 252 atoms): 25 to 44 s each on one H200.", "HSE06 relaxation in our DFT code, 7 runs (250 to 252 atoms): 13 to 28 s each on one H200.", "HISS single point with a search for lower states in our DFT code, 4 runs (250 to 251 atoms): 44 to 50 s each on one H200.", "TASK single point with a search for lower states in our DFT code, 4 runs (250 to 251 atoms): 71 to 717 s each on 16 vCPUs (AMD EPYC, Intel Xeon).", "r²SCAN relaxation in our DFT code, 3 runs (251 atoms): 10 to 12 s each on one H100.", "relaxations with a learned potential, and not DFT, 7 runs (251 to 252 atoms): 4 to 14 s each on one shared H100.", "r²SCAN single point with a search for lower states in our DFT code (251 atoms): 10 s on one H100.", "HSE06 relaxation in our DFT code, 3 runs (251 to 252 atoms): 12 to 20 s each on one H100.", "HSE06 single point with a search for lower states in our DFT code (251 atoms): 27 s on one H100.", "HISS single point with a search for lower states in our DFT code (251 atoms): 45 s on one H100.", "r²SCAN displacements of hydrogen in our DFT code (251 atoms): 423 s on 16 vCPUs (Intel Xeon 6975P-C)."]}